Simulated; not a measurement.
{"formula": "Pt2Ge3", "space_group": "P2_1/m", "property": "electric field gradients and quadrupole couplings", "method": {"name": "r²SCAN", "program": "dft", "known_error": "These runs use's own PAW data, which differ from the ground state's."}, "notes": ["The gradients are for atoms at rest. Vzz is the tensor's principal value of largest size. A coupling is the size of eQVzz/h, for the isotope's tabulated quadrupole moment Q (Stone, IAEA, INDC(NDS)-0833, 2021). A site's number counts its element's sites in the structure's order.", "Spin–orbit coupling is left out, which can move the gradients at and beside Pt. In our tests it moved some heavy elements' by next to nothing, and Bi's in Bi₂Se₃ by over half."], "caution": "Some of these results are doubtful; see the notes after them.", "structure": {"cell": {"a": 6.16, "b": 3.631, "c": 8.149, "beta": 92.22}, "sites": [["Pt", "2e", 0.1903, 0.25, 0.1696], ["Pt", "2e", 0.3034, 0.25, 0.5206], ["Ge", "2e", 0.5775, 0.25, 0.2811], ["Ge", "2e", 0.8092, 0.25, 0.0361], ["Ge", "2e", 0.9343, 0.25, 0.6356]], "relaxed_in": "r²SCAN", "starting_structure": "a calculated one from the Alexandria database"}, "values": {"sites": {"Pt1": {"Vzz_1e21_V_per_m2": 11.4, "asymmetry": 0.9, "Vzz_axis": "along b"}, "Pt2": {"Vzz_1e21_V_per_m2": 8.43, "asymmetry": 0.78, "Vzz_axis": "along b"}, "Ge1": {"Vzz_1e21_V_per_m2": -6.41, "asymmetry": 0.88, "isotope": "73Ge", "quadrupole_coupling_size_MHz": 30.4, "highest_NQR_line_MHz": 4.73}, "Ge2": {"Vzz_1e21_V_per_m2": -7.43, "asymmetry": 0.57, "isotope": "73Ge", "quadrupole_coupling_size_MHz": 35.2, "highest_NQR_line_MHz": 5.71}, "Ge3": {"Vzz_1e21_V_per_m2": 8.9, "asymmetry": 0.64, "isotope": "73Ge", "quadrupole_coupling_size_MHz": 42.2, "highest_NQR_line_MHz": 6.79}}}, "ground_state": {"method": "r²SCAN", "program": "dft", "energy_above_hull_meV_per_atom": 50, "magnetic_order": "none"}, "notes_on_the_results": {"notes": ["By Löwdin's projections in the DFT code, Pt1's d orbitals hold 8.93 electrons, and dxy + dx²−y² − (dxz + dyz)/2 − dz² is −0.01, with z along the axis of Vzz; Pt2's d orbitals hold 8.92 electrons, and dxy + dx²−y² − (dxz + dyz)/2 − dz² is −0.04, with z along the axis of Vzz. These counts move charge from anions to cations, so they compare only between sites with like neighbours, and to about 0.03 electron. A positive imbalance makes Vzz more positive, but uneven p orbitals, which aren't counted, often outweigh it.", "The gradient at Pt1 and Pt2 is what is left of large parts that cancel.", "At Ge1, Ge2 and Ge3, a coarser mesh of k-points may change the gradient by up to a quarter, or by 0.04 × 10²¹ V/m² where it is small.", "We haven't compared a gradient at Pt1 and Pt2 with measurement, so the known error doesn't cover it.", "Where the asymmetry is near 1, Vzz's sign and axis say little.", "The remaining notes are on the crystal's structure and ground state.", "The crystal lies 50 meV per atom above another structure of this formula, one from the Materials Project in space group Pnma."]}, "run_times": {"this_property": ["r²SCAN single point with electric field gradients (10 atoms, 2,112 k-points): 55 s on 16 vCPUs (Intel Xeon).", "r²SCAN single point with electric field gradients on a coarser k-mesh as a check (10 atoms, 1,040 k-points): 2.7 min on 4 vCPUs (Intel Xeon).", "r²SCAN single point (10 atoms, 480 k-points): 17 s on 16 vCPUs (AMD EPYC).", "Together these used 30 vCPU-minutes."]}}